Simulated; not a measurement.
{"material": "amorphous Si₈₅Ba₁₅ oxynitride with 52% N", "nominal_atomic_percent": {"Ba": 6.08, "N": 30.93, "O": 28.55, "Si": 34.44}, "how_its_cells_were_made": "The learned potential PET-MAD-S 1.6 cooled 6 melts of about 99 atoms (starting temperature 3700 to 4000 K) at 81 to 88 K/ps, with its pressure corrected to DFT's, to 45% of their starting temperature, and then to 300 K in a few ps. VASP, in r²SCAN+rVV10 without spin, then relaxed each glass's atoms and volume at 0 K. Springs kept the hot anions from pairing. So fast a quench leaves more disorder than a real glass has, and the composition may really crystallise or unmix.", "cell": "Number 5 of 6. One cell's values scatter about the glass's.", "atoms_in_the_cell": {"Ba": 6, "N": 30, "O": 27, "Si": 33}, "structure": {"method": "A learned potential's quench, last relaxed in r²SCAN+rVV10 by our DFT code.", "cubic_cell_side_angstrom": 11.093, "positions_angstrom": {"Ba": [[1.54, 4.6, 3.06], [8.31, 0.48, 8.19], [6.13, 7.88, 3.79], [4.19, 8.62, 8.16], [7.49, 3.5, 0.12], [9.89, 8.88, 1.87]], "N": [[1.17, 10.74, 1.77], [10.22, 2.4, 9.92], [3.93, 7.85, 5.29], [7.23, 5.13, 7.17], [10.1, 4.56, 0.66], [2.07, 1.93, 3.12], [9.74, 5.39, 6.08], [9.0, 2.98, 7.31], [8.1, 9.77, 6.33], [9.02, 9.53, 9.96], [0.68, 8.81, 10.64], [4.28, 3.57, 7.41], [8.01, 5.46, 3.65], [10.51, 6.79, 3.69], [3.52, 4.19, 1.1], [2.19, 9.68, 6.54], [0.36, 0.09, 10.5], [3.27, 10.51, 3.92], [4.37, 2.04, 4.83], [9.03, 7.48, 7.9], [3.58, 4.86, 4.95], [5.18, 8.18, 10.86], [0.3, 3.54, 7.48], [6.61, 2.84, 8.95], [9.43, 5.0, 9.03], [1.37, 2.79, 11.0], [6.44, 2.2, 6.59], [2.86, 9.15, 1.22], [1.8, 1.49, 8.57], [1.55, 8.69, 3.89]], "O": [[10.82, 8.42, 6.02], [2.97, 4.48, 9.52], [10.72, 2.12, 1.72], [3.8, 2.13, 10.34], [4.03, 6.77, 1.79], [10.44, 2.99, 4.84], [2.95, 10.69, 10.14], [10.92, 0.55, 3.75], [5.93, 5.59, 0.37], [6.84, 2.84, 3.99], [4.54, 0.86, 8.26], [5.58, 4.8, 2.74], [2.83, 7.28, 10.4], [5.07, 5.96, 9.06], [9.41, 7.06, 10.76], [1.55, 6.52, 5.4], [7.22, 7.21, 9.62], [0.61, 6.04, 10.12], [2.24, 2.56, 5.96], [0.17, 1.06, 6.38], [6.44, 0.24, 4.68], [1.33, 7.81, 8.26], [8.85, 0.88, 5.16], [3.3, 6.11, 7.33], [8.15, 9.76, 3.53], [8.42, 7.43, 5.27], [10.93, 9.92, 8.13]], "Si": [[3.95, 5.0, 8.35], [4.67, 5.28, 1.45], [7.94, 10.61, 4.87], [10.86, 3.13, 0.41], [10.16, 3.78, 6.25], [10.05, 3.47, 8.6], [3.66, 3.42, 5.78], [1.7, 10.16, 0.17], [3.76, 7.91, 0.56], [6.05, 1.78, 5.02], [10.38, 1.34, 5.03], [0.72, 1.13, 2.49], [8.72, 5.78, 7.54], [3.19, 1.13, 4.0], [3.27, 0.97, 9.32], [5.35, 2.31, 7.95], [3.19, 6.33, 5.68], [6.82, 4.4, 3.67], [1.33, 7.45, 9.86], [9.01, 8.39, 6.45], [1.2, 2.14, 7.12], [8.66, 7.95, 9.55], [0.86, 9.03, 7.24], [9.23, 6.14, 4.59], [10.67, 9.86, 9.79], [5.83, 6.77, 10.28], [2.94, 3.47, 10.82], [10.16, 5.64, 10.47], [7.33, 3.5, 7.46], [2.83, 9.17, 5.08], [2.23, 9.73, 2.69], [0.54, 7.55, 4.64], [0.7, 1.6, 9.89]]}}, "density": {"method": "The volume that VASP's r²SCAN+rVV10 gave after the learned potential's quench.", "known_error": "It was 4% from the measured density (root mean square) in 45 oxide glasses and dense films.", "g_per_cm3": 3.17}, "thermal_conductivity": {"method": "Calculated by the harmonic theory of Allen and Feldman, in r²SCAN+rVV10 without spin, by our plane-wave PAW DFT code. That relaxed the cell's atoms again at its volume, to 0.003 eV/Å, and found its force constants by perturbation theory, at 500 eV and Γ. They were interpolated to 4×4×4 wavevectors, with the long-ranged forces of the Born charges. A mode's diffusivity sums its couplings to the others by the heat flux, and we gave that sum's delta function a Gaussian's standard deviation of 1.6 meV, which is four spacings of the lower half of the modes. The modes have Bose–Einstein statistics, and the structure is frozen at every temperature. Anharmonicity, the long free paths of sound waves, any electrons' heat and a film's interfaces are left out.", "known_error": "It usually reads low, and it failed its check on films. For about 55 bulk oxide glasses at room temperature, it gave a median 0.8 of the measured value, and 0.65 to 1.1 for eight in ten. About a quarter of those were measured as diffusivities, which we multiplied by our own heat capacities. For 19 oxide and nitride films the median was 0.8 too, but that range was 0.5 to 1.6, and it predicted the changes between one laboratory's films no better than assuming none. In–Zn and In–Ga–Zn oxides read 0.45 to 0.75, and no oxide of Hf or Zr could be checked. Other temperatures are nearly unchecked, and the cold values can be much lower still, as Si₃N₄'s was at 100 K.", "at_300_k_w_per_m_k": 0.796, "along_x_y_and_z_at_300_k_w_per_m_k": [0.789, 0.812, 0.788], "by_temperature_w_per_m_k": {"100 K": 0.334, "150 K": 0.5, "200 K": 0.626, "250 K": 0.722, "300 K": 0.796, "400 K": 0.899, "500 K": 0.963, "600 K": 1.0}}, "dielectric_response": {"method": "Perturbation theory in r²SCAN+rVV10 by our DFT code, on a shifted 2×2×2 mesh, with the ions' part from the harmonic modes at Γ. One soft mode can dominate that part in a cell.", "known_error": "These weren't themselves checked against measurements. In 356 oxide cells both constants were a median 2% above those of a method in VASP, whose static constant erred by about 25% against measured oxides. That one was 1.6 to 1.8 times too high for five of nine films with much La or Zr, and only 0.4 to 0.6 of the four highest measured constants, those of Nb₂O₅, SrTa₂O₆, LaLuO₃ and a bismuth borate.", "electronic_dielectric_constant": 3.14, "static_dielectric_constant": 7.56, "mean_born_charges_e": {"Ba": 2.64, "N": -2.2, "O": -1.9, "Si": 3.07}}, "run_times": ["r²SCAN+rVV10 relaxation, perturbation theory with a field and Allen–Feldman sums in our DFT code (96 atoms): 401 s on 16 vCPUs (AMD EPYC)."]}